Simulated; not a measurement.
{"formula": "Cd[B(OH)4]2·2H2O", "space_group": "P2/c", "property": "refractive index and optical absorption", "method": {"name": "r²SCAN+rVV10 by independent particles, moved to HSE06's gap, without excitons, local fields, phonons or spin–orbit coupling", "program": "dft", "known_error": "In our tests on 54 crystals with direct gaps over 1.2 eV, it missed the refractive index measured below the gap by 3% on average, while Abbe numbers were about a quarter too high, and absorption near the edge was often only half the measured."}, "notes": ["Local fields would lower the index and the absorption most for light polarised perpendicular to its chains.", "The onsets share the error of HSE06's gap. In our tests on 19 crystals other than halides to which it gave over 6 eV, HSE06 missed the measured gap, mostly an edge of absorption, by 0.65 eV on average, and was usually too narrow.", "The remaining notes are on the crystal's structure and ground state.", "The gap in r²SCAN+rVV10 is typically 20 to 30% too narrow, by our tests."], "structure": {"cell": {"a": 7.73, "b": 6.457, "c": 7.932, "beta": 106.07}, "sites": [["Cd", "2e", 0, 0.0291, 0.25], ["H", "4g", 0.0932, 0.3391, 0.0087], ["H", "4g", 0.2145, 0.4774, 0.2476], ["H", "4g", 0.3448, 0.1598, 0.8085], ["H", "4g", 0.344, 0.2244, 0.4103], ["H", "4g", 0.3775, 0.3295, 0.0811], ["H", "4g", 0.382, 0.0893, 0.1008], ["B", "4g", 0.1825, 0.2726, 0.573], ["O", "4g", 0.0109, 0.2261, 0.9551], ["O", "4g", 0.2157, 0.2532, 0.3994], ["O", "4g", 0.2342, 0.4821, 0.6359], ["O", "4g", 0.2777, 0.1095, 0.6924], ["O", "4g", 0.4293, 0.2041, 0.0443]], "relaxed_in": "r²SCAN+rVV10", "starting_structure": "a guess, made by putting other elements into another crystal's structure, and relaxing or resizing it with learned potentials"}, "values": {"refractive_index_at_long_wavelengths": 1.56, "electronic_permittivity": 2.43, "refractive_index_at_589_nm": 1.57, "birefringence_at_long_wavelengths": 0.008, "birefringence_at_589_nm": 0.008, "abbe_number": 81, "onset_of_direct_absorption_at_1_per_μm_eV": 6.83, "onset_above_band_gap_eV": 0.33, "onset_of_direct_absorption_at_10_per_μm_eV": 7.57, "direct_absorption_at_589_nm_per_μm": 0, "efficiency_of_an_ideal_solar_cell_0.5_μm_thick_by_direct_absorption_percent": 0.0}, "ground_state": {"method": "r²SCAN+rVV10", "program": "dft", "energy_above_hull_meV_per_atom": 0, "magnetic_order": "none"}, "notes_on_the_results": {"notes": ["Every transition is moved up by 1.35 eV, which makes the least direct gap 6.50 eV, as in HSE06. That is also its band gap.", "The transition across r²SCAN+rVV10's least direct gap, at Γ, is forbidden or nearly so: its Kane energy 2|p|²/m is under 0.01 eV. The first transition at that point whose mean Kane energy is 1 eV or more lies 0.44 eV higher.", "Direct absorption that is under 1 per μm, but can still matter in a thick piece, begins at the least direct gap of 6.50 eV.", "Some polarisation reaches 1 per μm at 6.77 eV, and at 7.06 eV all of them do, a spread of 0.29 eV. The first polarisation lies along b and the last at 29° from a, 90° apart.", "Up to 13 eV, the mean ε₂, smoothed by 0.1 eV, has a peak of 1.9 at 11.8 eV."]}, "run_times": {"this_property": ["HSE06 single point with band energies (50 atoms, 18 k-points, bands at 7 k-points): 43 s on 16 vCPUs (Intel Xeon).", "r²SCAN+rVV10 single point with independent-particle optics (50 atoms, 48 k-points, 12-point k-mesh for the optics, 203 bands, k·p interpolation between the k-points): 44 s on 16 vCPUs (Intel Xeon).", "r²SCAN+rVV10 single point with independent-particle optics (50 atoms, 48 k-points, 1 k-point for the optics, 75 empty bands): 17 s on 16 vCPUs (Intel Xeon).", "Together these used 28 vCPU-minutes."]}}